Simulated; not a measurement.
{"formula": "CsCeCoSe3", "space_group": "Cmcm", "property": "relaxed structure and formation energy", "method": {"name": "r²SCAN+rVV10", "program": "dft", "known_error": "On compounds with a large volume per atom in our tests, it missed measured formation enthalpies by 0.06 eV per atom and volumes by 1.7% on average. Its competing phases and elements may have used any of our builds. Put on one zero, their energies agreed within 0.13 meV per atom in nine of ten, but about one magnetic run in fifty ended in another state."}, "notes": ["A learned potential took the relaxation's first steps, and DFT finished it. No distortion of lower symmetry was looked for, except any that an order of spins or orbitals brings, so the crystal may be unstable against one.", "The hull is built from a list of measured and predicted phases of these elements, in the same method. Most of those were relaxed by a learned potential and then loosely by DFT, which in a few left the potential's cell as it was.", "In our tests the cohesive energies of 22 transition metals missed by 0.4 eV per atom on average, and a compound carries its elements' errors in proportion.", "A label such as Se1 counts that element's sites, in the structure's order.", "Our list of phases has no other structure of this formula, so none was compared.", "r²SCAN leaves the 4f electron of trivalent Ce at the Fermi level, which can make an insulator a metal. A partly filled 4f shell has several states in r²SCAN, and a calculation can end in one that is up to 0.1 eV per atom above the lowest.", "Without a U, r²SCAN+rVV10 can turn an insulating sulfide or selenide with moments into a metal, as r²SCAN did GaV₄S₈ in our tests, though most such metals had no gap in HSE06 either.", "r²SCAN+rVV10 can give a metal moments that are too large, or that the real one lacks, and can choose the wrong order.", "The moment on Ce is the spin alone, without the orbital moment, which opposes the spin and is usually larger."], "caution": "Some of these results are doubtful; see the notes after them.", "values": {"formation_energy_eV_per_atom": -1.45, "energy_above_hull_meV_per_atom": 0, "cohesive_energy_eV_per_atom": 4.49, "band_gap_eV": 0.0, "states_at_fermi_level_per_eV_per_atom": 0.41, "unenhanced_sommerfeld_coefficient_mJ_per_K2_per_mol_of_atoms": 0.97, "density_g_per_cm3": 5.17, "volume_Å3_per_atom": 30.43, "magnetic_order": "antiferromagnetic", "kind_of_order_is_decided_in_this_method": false, "net_moment_μB_per_formula_unit": 0.0, "dimensions_of_bonding": 3, "is_polar": false, "nearest_neighbours_Å": {"Co–Se": 2.41, "Ce–Se": 2.89, "Cs–Se": 3.58}, "neighbours": {"Cs": "8 Se (2 at 3.58, 4 at 3.67 and 2 at 3.97 Å)", "Ce": "6 Se (2 at 2.89 and 4 at 2.92 Å) [CeSe₆ octahedron, angles 87 to 93°]", "Co": "4 Se (2 at 2.41 and 2 at 2.53 Å) [CoSe₄ tetrahedron]", "Se1": "2 Co at 2.53 Å (112° apart), 2 Ce at 2.89 Å and 2 Cs at 3.58 Å", "Se2": "1 Co at 2.41 Å, 2 Ce at 2.92 Å and 3 Cs (2 at 3.67 and 1 at 3.97 Å)"}, "shortest_distances_of_other_pairs_Å": {"Ce–Co": 3.51}, "lowest_mixture_of_other_formulas": [{"formula": "CsCeSe2", "space_group": "R-3m", "share_of_atoms": 0.667, "formation_energy_eV_per_atom": -2.023, "structure_is_by_analogy": true}, {"formula": "Co3Se4", "space_group": "Fd-3m", "share_of_atoms": 0.292, "formation_energy_eV_per_atom": -0.346, "structure_is_from": "the Materials Project"}, {"formula": "Co", "share_of_atoms": 0.042}], "energy_above_that_mixture_meV_per_atom": 0}, "structure": {"cell": {"a": 4.198, "b": 15.751, "c": 11.046}, "sites": [["Cs", "4c", 0, 0.2618, 0.25], ["Ce", "4a", 0, 0, 0], ["Co", "4c", 0, 0.5357, 0.25], ["Se", "4c", 0, 0.9458, 0.25], ["Se", "8f", 0, 0.3802, 0.5674]], "relaxed_in": "r²SCAN+rVV10", "before_relaxation": {"source": "a calculated one from the Alexandria database", "space_group": "Cmcm", "cell": {"a": 4.163, "b": 16.136, "c": 10.933}, "sites": [["Cs", "4c", 0, 0.2592, 0.25], ["Ce", "4a", 0, 0, 0], ["Co", "4c", 0, 0.5297, 0.25], ["Se", "4c", 0, 0.9452, 0.25], ["Se", "8f", 0, 0.3852, 0.569]]}}, "notes_on_the_results": {"notes": ["The states at the Fermi level are averaged over about 0.1 eV. Its bands overlap so little that this average may be what gives it most of them, so they and the Sommerfeld coefficient are only rough.", "Through its 6 Se, Ce shares edges with 2 Ce and 4 Co, and corners with 2 Ce (Ce–Se–Ce 146°). Through its 4 Se, Co shares edges with 4 Ce, and corners with 2 Co (Co–Se–Co 112°). That count leaves out Cs.", "The formation energy is relative to bcc Cs, fcc Ce, ferromagnetic fcc Co (lower in r²SCAN+rVV10 than its usual form) and trigonal Se.", "The magnetic order is undecided, since the lowest states are too close to rank with confidence.", "Any gap is under 0.05 eV, as the valence and conduction bands touch or nearly do. They are at most 0.01 eV apart."]}, "run_times": {"relaxation_and_ground_state": ["The learned potential PET-OMat, first guess at the structure, which DFT may not use (12 atoms): 10 s on 4 vCPUs (Intel Xeon).", "r²SCAN+rVV10 single point (12 atoms, 48 k-points, spin-polarised): 4.1 min on 4 vCPUs (Intel Xeon).", "r²SCAN+rVV10 single point, 2 runs (spin-polarised, light settings): 1.9 min (24 atoms, 72 k-points) and 6.0 min (12 atoms, 144 k-points) on 16 vCPUs (Intel Xeon).", "r²SCAN+rVV10 relaxation (12 atoms, 120 k-points, spin-polarised, 5 steps): 32 s on 16 vCPUs (Intel Xeon).", "r²SCAN+rVV10 single point (12 atoms, 144 k-points, light settings): 26 s on 4 vCPUs (Intel Xeon).", "r²SCAN+rVV10 single point, 10 runs (spin-polarised): from 7 s (12 atoms, 144 k-points, light settings) to 1.7 min (24 atoms, 144 k-points) on 16 vCPUs, summing to 5.9 min.", "r²SCAN+rVV10 single point with band energies (24 atoms, 144 k-points, bands at 86 k-points, spin-polarised): 2.9 min on 16 vCPUs (Intel Xeon).", "Together these used 4.9 vCPU-hours."]}}